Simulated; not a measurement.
{"formula": "CrRh6Pd", "space_group": "P4/mmm", "property": "band gap", "method": {"name": "HSE06, without phonons or spin–orbit coupling", "program": "dft", "known_error": "In our tests HSE06 closed several narrow gaps, of up to 0.3 eV, and an optical one of 0.75 eV. A zero can also be false where the real crystal has a lower symmetry."}, "notes": ["The remaining notes are on the crystal's structure and ground state.", "r²SCAN puts the magnetic metals Cr, Fe and Co too low in energy beside many of their compounds, so one that has been made can seem unstable, most of all where that element is among its competing phases.", "r²SCAN can give a metal moments that are too large, or that the real one lacks, and can choose the wrong order."], "caution": "Some of these results are doubtful; see the notes after them.", "values": {"band_gap_eV": 0.0}, "structure": {"cell": {"a": 3.802, "c": 7.626}, "sites": [["Cr", "1a", 0, 0, 0], ["Rh", "1c", 0.5, 0.5, 0], ["Rh", "1d", 0.5, 0.5, 0.5], ["Rh", "4i", 0, 0.5, 0.2434], ["Pd", "1b", 0, 0, 0.5]], "relaxed_in": "r²SCAN", "starting_structure": "a calculated one from the Alexandria database"}, "ground_state": {"method": "r²SCAN", "program": "dft", "energy_above_hull_meV_per_atom": 29, "band_gap_eV": 0.0, "magnetic_order": "ferrimagnetic"}, "notes_on_the_results": {"notes": ["Neither spin has a gap at the Fermi level in HSE06.", "HSE06's result is from a start with a U on the d or f orbitals (but none in the result), which ends 4 meV per atom below the usual start, with no atom moved.", "The moments change markedly in HSE06: one on Rh is 1.38 μB, against 0.43 μB in r²SCAN.", "In a metal a hybrid usually overstates the moments of d electrons, so the larger moment needn't be the right one."]}, "run_times": {"this_property": ["HSE06 single point with band energies, 2 runs (8 atoms, 128 k-points, bands at 7 k-points, spin-polarised): 36 to 48 s each on 16 vCPUs.", "HSE06 single point (8 atoms, 128 k-points, spin-polarised): 38 s on 16 vCPUs (AMD EPYC).", "Together these used 33 vCPU-minutes."]}}